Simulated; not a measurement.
{"formula": "Mg5Nb3N8", "space_group": "R-3m", "property": "relaxed structure and formation energy", "method": {"name": "r²SCAN", "program": "dft", "known_error": "On compounds other than oxides and halides in our tests, it missed measured formation enthalpies by 0.06 eV per atom and volumes by 1.6% on average. Its competing phases and elements may have used any of our builds. Put on one zero, their energies agreed within 0.13 meV per atom in nine of ten, but about one magnetic run in fifty ended in another state."}, "notes": ["A learned potential took the relaxation's first steps, and DFT finished it. No distortion of lower symmetry was looked for, except any that an order of spins or orbitals brings, so the crystal may be unstable against one.", "The hull is built from a list of measured and predicted phases of these elements, in the same method. Most of those were relaxed by a learned potential and then loosely by DFT, which in a few left the potential's cell as it was.", "In our tests the cohesive energies of 22 transition metals missed by 0.4 eV per atom on average, and a compound carries its elements' errors in proportion.", "The states at the Fermi level are averaged over about 0.1 eV.", "A label such as Mg1 counts that element's sites, in the structure's order.", "The formation energy is relative to hcp Mg, bcc Nb and N₂ molecules.", "Our list of phases has no other structure of this formula, so none was compared."], "structure": {"cell": {"a": 6.163, "c": 15.16}, "sites": [["Mg", "3a", 0, 0, 0], ["Mg", "3b", 0, 0, 0.5], ["Mg", "9d", 0.5, 0, 0.5], ["Nb", "9e", 0.5, 0, 0], ["N", "6c", 0, 0, 0.2531], ["N", "18h", 0.1616, 0.8384, 0.5882]], "relaxed_in": "r²SCAN", "before_relaxation": {"source": "a calculated one from the Alexandria database", "space_group": "R-3m", "cell": {"a": 6.211, "c": 15.318}, "sites": [["Mg", "3a", 0, 0, 0], ["Mg", "3b", 0, 0, 0.5], ["Mg", "9d", 0.5, 0, 0.5], ["Nb", "9e", 0.5, 0, 0], ["N", "6c", 0, 0, 0.2526], ["N", "18h", 0.162, 0.838, 0.5877]]}}, "values": {"formation_energy_eV_per_atom": -1.216, "energy_above_hull_meV_per_atom": 43, "cohesive_energy_eV_per_atom": 5.35, "band_gap_eV": 0.0, "states_at_fermi_level_per_eV_per_atom": 0.18, "unenhanced_sommerfeld_coefficient_mJ_per_K2_per_mol_of_atoms": 0.41, "density_g_per_cm3": 5.12, "volume_Å3_per_atom": 10.39, "magnetic_order": "none", "dimensions_of_bonding": 3, "is_polar": false, "nearest_neighbours_Å": {"Nb–N": 2.12, "Mg–N": 2.18}, "neighbours": {"Mg1": "6 N at 2.19 Å [MgN₆ octahedron, angles 87 to 93°]", "Mg2": "6 N at 2.18 Å [MgN₆ octahedron, angles 86 to 94°]", "Mg3": "6 N (2 at 2.21 and 4 at 2.25 Å) [MgN₆ octahedron]", "Nb": "6 N (4 at 2.12 and 2 at 2.15 Å), 8 Mg (2 at 3.08 and 6 at 3.09 Å) and 4 Nb at 3.08 Å [NbN₆ octahedron]", "N1": "3 Nb at 2.15 Å and 3 Mg at 2.21 Å", "N2": "2 Nb at 2.12 Å and 4 Mg (1 at 2.18, 1 at 2.19 and 2 at 2.25 Å)"}, "shortest_distances_of_other_pairs_Å": {"Mg–Mg": 3.08}, "lowest_mixture_of_other_formulas": [{"formula": "Mg2NbN3", "space_group": "C2/c", "share_of_atoms": 0.875, "formation_energy_eV_per_atom": -1.241, "structure_is_from": "the Materials Project"}, {"formula": "MgNb2N3", "space_group": "P6_3/mcm", "share_of_atoms": 0.125, "formation_energy_eV_per_atom": -1.381, "structure_is_from": "our own calculations"}], "energy_above_that_mixture_meV_per_atom": 43}, "notes_on_the_results": {"notes": ["Through their 6 N, Mg1 and Mg2 each share edges with 6 Mg and 6 Nb, and corners with 6 Mg (Mg–N–Mg 175°). Through its 6 N, Mg3 shares edges with 8 Mg and 4 Nb, and corners with 6 Nb. Through its 6 N, Nb shares edges with 8 Mg and 4 Nb, and corners with 6 Mg.", "No lower state came from starting with parallel spins."]}, "run_times": {"relaxation_and_ground_state": ["The learned potential PET-MAD, first guess at the structure, which DFT may not use (16 atoms): 17 s on 4 vCPUs (AMD EPYC).", "r²SCAN single point, 5 runs (16 atoms): from 7 s (6×6×6 k-mesh, light settings) to 14 s (8×8×8 k-mesh) on 4 vCPUs (AMD EPYC), summing to 58 s.", "r²SCAN relaxation (16 atoms, 6×6×6 k-mesh, 5 steps): 8 s on 16 vCPUs (AMD EPYC).", "r²SCAN single point with band energies (16 atoms, 320 k-points, bands at 162 k-points): 9 s on 16 vCPUs (AMD EPYC).", "Together these used 9.5 vCPU-minutes."]}}